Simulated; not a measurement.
{"material": "RuAl on GaAs(001)", "family": "semiconductors under one contact", "design": {"semiconductor": "GaAs", "face": "(001)", "contact": "RuAl"}, "name": "RuAl on GaAs(001)", "semiconductor": "GaAs", "semiconductor_face": "(001)", "contact": "RuAl", "contact_structure": "CsCl type", "contact_space_group": "Pm-3m", "spin": "none, so any magnetic order is left out", "terminating_element": null, "segregated_element": null, "method": "Periodic cells of alternating semiconductor and contact, each with two interfaces and its own orientation of the contact, which takes the strain. The learned potential PET-MAD chose each cell's endings and arrangement. Our DFT code then relaxed all but the semiconductor's middle in r²SCAN (PAW, 480 eV). A barrier joins r²SCAN's Fermi level to the bulk's HSE06 band edges through the electrostatic potential in that middle, with spin–orbit coupling in the valence edge. It and the interface energy are means of the cell's two interfaces. The interface energy is against the bulk semiconductor and the strained contact, whose strain energy is the learned potential's, at the chemical potentials given, which are in the middle of any range that is left free, and against the pure element for any added atoms. That with no reservoir has each cell at the potentials that favour it least, of those that the two crystals allow. A relaxation has settled once its forces are under 0.12 eV/Å and the next step promises under 0.03 eV, or once they are under 0.35 eV/Å and two steps have gained under 0.03 eV.", "check_against_measurements": {"summary": "The calculated electron barriers were compared with 84 published values, for cleanly laid metals and a few silicides on 16 semiconductors, and their difference between two semiconductors under one contact was 0.42 eV off (root mean square), or 0.38 eV without two partly finished cases. Diamond, SiC, GaN and ZnO were then set aside, as their barriers had been 0.6 to 1.2 eV off in separate checks of changing the contact, and on the other eleven it was 0.30 eV off, against 0.58 eV for predicting none, with barriers that were 0.16 eV too low on average, and nearly 0.4 eV on ZnS, ZnTe and CdTe. The difference between two contacts on one III–V crystal was worse than predicting none, and so was that between two nitrides or other such compounds on Si or Ge. On Ge, counting a later comparison, six of the seven contacts that were calculated under 0.35 eV measure 0.49 to 0.60. The ordered alloys, InAs, GaSb, AlSb, AlP, BP, BAs, BeTe, CdSe, the polar faces of CdS, compound contacts on any of these but Si and Ge, hole barriers, interface energies and the effect of changing the face are unchecked.", "properties": {"electron barrier": {"bar": "missed, with an error in a change of 0.42 eV, against a bar of 0.40 and 1.50 for predicting no change, once two partly finished cases are counted", "least_change_taken_as_resolved": "0.45 eV"}}, "failed": {"a barrier's change between two contacts on one III–V crystal": "an error in a change of 0.22 eV, against a bar of 0.40 and 0.17 for predicting no change", "a barrier's change between two nitrides or other such compounds on Si or Ge": "an error in a change of 0.36 eV, against a bar of 0.40 and 0.26 for predicting no change"}}, "notes": ["arsenic's chemical potential is against its layers as r²SCAN relaxed them, which lie much further apart than in grey arsenic", "every interface is clean and at 0 K; the search lets the outer 3 to 4 Å of each crystal mix, which for a reactive metal can take up most or all of the contact, as that may be only 11 Å thick", "the search is short and can miss the lowest arrangement, and the barriers have no image lowering or band bending", "the k-mesh is shifted to leave out the zone's centre, so states at a band's very edge aren't sampled; a negative barrier means that the Fermi level lies in the band, and its size is rough", "VASP supplied the band edges' small steps from the k-mesh to the true extrema, and the spin–orbit shift"], "caution": "Some of these results are doubtful; see the notes after them.", "electron_barrier_eV": 0.83, "hole_barrier_eV": 0.4, "hse06_band_gap_eV": 1.23, "interface_energy_J_per_m2": 1.05, "interface_energy_with_no_reservoir_J_per_m2": 1.54, "values_are": "means over the cells", "cells_without_a_result": 0, "barrier_standard_error_eV": 0.13, "barrier_standard_error_is": "from the difference between a cell's two interfaces", "chemical_potentials_against_the_elements_eV": {"Ga": -0.45, "As": -0.45, "Ru": -0.71, "Al": -0.71}, "cells": [{"contact_face": "(100)", "contact_strains_percent": [0.2, 0.2], "area_angstrom2": 80.4, "formula": "Al45As45Ga40Ru36", "electron_barrier_eV": 0.79, "hole_barrier_eV": 0.43, "interface_energy_J_per_m2": 1.14, "k_mesh": [4, 4, 1], "largest_force_eV_per_angstrom": 0.083, "relaxation_settled": true, "thickest_mixed_layer_angstrom": 0.0, "contact_atoms": 81, "contact_atoms_over_3.6_angstrom_from_the_semiconductors": 63, "structure_from_the_learned_potential": {"lattice_angstrom": [[4.01, 8.019, 0.0], [-8.019, 4.01, 0.0], [-1.482, 0.144, 38.744]], "species": ["Al", "Al", "Al", "Al", "Al", "Al", "Al", "Al", "Al", "Ru", "Ru", "Ru", "Ru", "Ru", "Ru", "Ru", "Ru", "Ru", "Al", "Al", "Al", "Al", "Al", "Al", "Al", "Al", "Al", "As", "As", "As", "As", "As", "Ga", "Ga", "Ga", "Ga", "Ga", "As", "As", "As", "As", "As", "Ga", "Ga", "Ga", "Ga", "Ga", "As", "As", "As", "As", "As", "Ga", "Ga", "Ga", "Ga", "Ga", "As", "As", "As", "As", "As", "Ga", "Ga", "Ga", "Ga", "Ga", "As", "As", "As", "As", "As", "Ga", "Ga", "Ga", "Ga", "Ga", "As", "As", "As", "As", "As", "Ga", "Ga", "Ga", "Ga", "Ga", "As", "As", "As", "As", "As", "Ga", "Ga", "Ga", "Ga", "Ga", "As", "As", "As", "As", "As", "Ga", "Ga", "Ga", "Ga", "Ga", "As", "As", "As", "As", "As", "Al", "Al", "Al", "Al", "Al", "Al", "Al", "Al", "Al", "Ru", "Ru", "Ru", "Ru", "Ru", "Ru", "Ru", "Ru", "Ru", "Al", "Al", "Al", "Al", "Al", "Al", "Al", "Al", "Al", "Ru", "Ru", "Ru", "Ru", "Ru", "Ru", "Ru", "Ru", "Ru", "Al", "Al", "Al", "Al", "Al", "Al", "Al", "Al", "Al", "Ru", "Ru", "Ru", "Ru", "Ru", "Ru", "Ru", "Ru", "Ru"], "cartesian_positions_angstrom": [[-6.57, 3.32, -16.438], [-2.544, 4.678, -16.43], [-5.194, 6.027, -16.429], [-3.865, 1.984, -16.43], [-1.19, 0.677, -16.414], [-1.174, 7.351, -16.416], [-3.883, 8.684, -16.414], [1.46, 5.994, -16.403], [0.144, 3.338, -16.4], [-4.584, 3.983, -14.969], [-4.575, 10.689, -14.896], [-7.181, 5.326, -14.899], [-1.863, 9.344, -14.902], [-3.17, 6.706, -14.9], [-1.873, 2.692, -14.883], [-0.564, 5.33, -14.866], [0.852, 8.034, -14.87], [-5.88, 7.99, -14.83], [-2.647, 4.69, -13.582], [1.439, 5.974, -13.554], [-5.131, 5.961, -13.555], [-2.589, 11.304, -13.548], [-3.889, 2.025, -13.532], [-1.142, 7.394, -13.522], [-3.866, 8.658, -13.505], [-1.141, 0.713, -13.506], [0.136, 3.337, -13.477], [-3.871, 10.106, -11.509], [-0.101, 6.254, -11.501], [-0.126, 1.932, -11.448], [-3.985, 5.108, -11.268], [-4.012, 2.591, -11.107], [2.039, 6.157, -10.115], [-6.146, 5.837, -9.969], [-1.978, 5.867, -9.918], [-2.048, 10.037, -9.863], [-1.958, 2.117, -9.835], [-5.995, 8.022, -8.724], [-2.013, 7.958, -8.582], [1.998, 8.049, -8.536], [-6.078, 3.975, -8.391], [-1.939, 4.019, -8.352], [-4.039, 8.01, -7.181], [-0.012, 7.997, -7.127], [0.121, 4.02, -7.09], [3.946, 8.018, -7.026], [-4.019, 4.018, -7.034], [-4.015, 1.978, -5.679], [-4.021, 6.046, -5.679], [-4.025, 9.986, -5.686], [0.009, 2.022, -5.661], [0.024, 6.016, -5.675], [2.005, 6.015, -4.253], [-2.005, 2.005, -4.253], [-2.005, 6.015, -4.253], [-2.005, 10.024, -4.253], [-6.015, 6.015, -4.253], [2.005, 8.019, -2.835], [-2.005, 4.01, -2.835], [-2.005, 8.019, -2.835], [-6.015, 4.01, -2.835], [2.005, 4.01, -2.835], [-4.01, 8.019, -1.418], [4.01, 8.019, -1.418], [0.0, 4.01, -1.418], [0.0, 8.019, -1.418], [-4.01, 4.01, -1.418], [-4.01, 10.024, 0.0], [0.0, 2.005, 0.0], [0.0, 6.015, 0.0], [-4.01, 2.005, 0.0], [-4.01, 6.015, 0.0], [-2.005, 6.015, 1.418], [-2.005, 10.024, 1.418], [-6.015, 6.015, 1.418], [2.005, 6.015, 1.418], [-2.005, 2.005, 1.418], [-2.005, 8.019, 2.835], [-6.015, 4.01, 2.835], [2.005, 4.01, 2.835], [2.005, 8.019, 2.835], [-2.005, 4.01, 2.835], [0.0, 4.01, 4.253], [0.0, 8.019, 4.253], [-4.01, 4.01, 4.253], [-4.01, 8.019, 4.253], [0.0, 0.0, 4.253], [0.023, 6.008, 5.68], [-4.03, 2.013, 5.66], [-4.046, 6.003, 5.678], [-4.015, 10.046, 5.675], [0.035, 1.988, 5.686], [-2.018, 6.007, 7.034], [-2.006, 1.943, 7.026], [-2.019, 10.146, 7.09], [2.024, 6.003, 7.128], [-6.008, 5.989, 7.182], [-2.022, 8.086, 8.352], [-1.98, 3.944, 8.39], [1.97, 8.011, 8.537], [-5.961, 8.014, 8.586], [-6.024, 4.03, 8.722], [-0.119, 8.062, 9.834], [-0.025, 3.969, 9.861], [-3.868, 8.048, 9.923], [-3.843, 3.878, 9.968], [3.864, 8.058, 10.112], [-0.596, 6.013, 11.108], [-3.115, 6.035, 11.267], [0.054, 9.895, 11.44], [-4.249, 9.926, 11.501], [-0.089, 2.149, 11.507], [-1.336, 10.169, 13.479], [1.283, 8.894, 13.505], [-6.663, 6.163, 13.506], [-5.397, 8.89, 13.521], [-0.029, 6.14, 13.531], [-1.287, 3.427, 13.549], [-3.964, 4.898, 13.554], [-3.981, 11.47, 13.556], [-2.696, 7.384, 13.583], [-5.994, 4.149, 14.832], [1.98, 6.87, 14.872], [-3.333, 9.466, 14.865], [-0.695, 8.155, 14.885], [0.671, 4.155, 14.904], [-4.71, 6.858, 14.902], [-3.33, 2.847, 14.906], [-0.672, 1.444, 14.902], [-1.986, 5.444, 14.966], [-1.343, 10.171, 16.403], [-4.0, 11.486, 16.407], [-6.688, 6.143, 16.418], [1.32, 8.837, 16.417], [-5.355, 8.854, 16.418], [-4.032, 4.834, 16.432], [0.01, 6.162, 16.432], [-2.682, 7.483, 16.432], [-1.324, 3.457, 16.442], [-3.348, 2.814, 17.888], [-0.671, 1.467, 17.888], [-6.022, 4.146, 17.877], [-0.675, 8.163, 17.884], [2.003, 6.829, 17.887], [-3.344, 9.494, 17.875], [-2.009, 5.483, 17.905], [0.667, 4.148, 17.894], [-4.687, 6.83, 17.892], [-4.017, 4.82, 19.373], [-1.341, 3.478, 19.378], [-6.69, 6.154, 19.374], [-1.342, 10.161, 19.371], [1.331, 8.83, 19.374], [-4.019, 11.495, 19.372], [-2.675, 7.49, 19.374], [-0.007, 6.154, 19.374], [-5.354, 8.835, 19.374], [-3.345, 2.815, 20.861], [-0.674, 1.477, 20.859], [-6.024, 4.148, 20.845], [-0.669, 8.155, 20.862], [1.988, 6.822, 20.863], [-3.349, 9.492, 20.85], [-2.012, 5.483, 20.873], [0.659, 4.151, 20.871], [-4.68, 6.827, 20.855]]}, "structure_relaxed_in_r2scan": {"lattice_angstrom": [[4.01, 8.019, 0.0], [-8.019, 4.01, 0.0], [-1.467, 0.144, 38.81]], "species": ["Al", "Al", "Al", "Al", "Al", "Al", "Al", "Al", "Al", "Ru", "Ru", "Ru", "Ru", "Ru", "Ru", "Ru", "Ru", "Ru", "Al", "Al", "Al", "Al", "Al", "Al", "Al", "Al", "Al", "As", "As", "As", "As", "As", "Ga", "Ga", "Ga", "Ga", "Ga", "As", "As", "As", "As", "As", "Ga", "Ga", "Ga", "Ga", "Ga", "As", "As", "As", "As", "As", "Ga", "Ga", "Ga", "Ga", "Ga", "As", "As", "As", "As", "As", "Ga", "Ga", "Ga", "Ga", "Ga", "As", "As", "As", "As", "As", "Ga", "Ga", "Ga", "Ga", "Ga", "As", "As", "As", "As", "As", "Ga", "Ga", "Ga", "Ga", "Ga", "As", "As", "As", "As", "As", "Ga", "Ga", "Ga", "Ga", "Ga", "As", "As", "As", "As", "As", "Ga", "Ga", "Ga", "Ga", "Ga", "As", "As", "As", "As", "As", "Al", "Al", "Al", "Al", "Al", "Al", "Al", "Al", "Al", "Ru", "Ru", "Ru", "Ru", "Ru", "Ru", "Ru", "Ru", "Ru", "Al", "Al", "Al", "Al", "Al", "Al", "Al", "Al", "Al", "Ru", "Ru", "Ru", "Ru", "Ru", "Ru", "Ru", "Ru", "Ru", "Al", "Al", "Al", "Al", "Al", "Al", "Al", "Al", "Al", "Ru", "Ru", "Ru", "Ru", "Ru", "Ru", "Ru", "Ru", "Ru"], "cartesian_positions_angstrom": [[-6.594, 3.304, -16.449], [-2.566, 4.674, -16.437], [-5.191, 6.036, -16.439], [-3.871, 1.979, -16.435], [-1.199, 0.692, -16.423], [-1.167, 7.355, -16.417], [-3.897, 8.688, -16.41], [1.433, 5.985, -16.406], [0.133, 3.336, -16.409], [-4.609, 3.977, -15.0], [-4.601, 10.688, -14.948], [-7.183, 5.332, -14.961], [-1.874, 9.346, -14.907], [-3.169, 6.713, -14.924], [-1.884, 2.698, -14.906], [-0.58, 5.324, -14.926], [0.852, 8.036, -14.889], [-5.889, 7.986, -14.837], [-2.66, 4.687, -13.596], [1.401, 5.975, -13.558], [-5.137, 5.956, -13.575], [-2.622, 11.307, -13.559], [-3.888, 2.026, -13.52], [-1.131, 7.39, -13.517], [-3.876, 8.666, -13.492], [-1.129, 0.739, -13.501], [0.115, 3.32, -13.47], [-3.852, 10.064, -11.458], [-0.078, 6.361, -11.434], [-0.139, 1.966, -11.404], [-3.969, 5.097, -11.257], [-4.0, 2.593, -11.084], [2.064, 6.162, -10.093], [-6.151, 5.84, -9.969], [-1.959, 5.849, -9.916], [-2.033, 10.033, -9.838], [-1.953, 2.119, -9.805], [-5.991, 8.025, -8.711], [-2.006, 7.944, -8.563], [2.001, 8.05, -8.51], [-6.073, 3.98, -8.387], [-1.938, 4.023, -8.328], [-4.034, 8.013, -7.178], [-0.014, 7.99, -7.117], [0.13, 4.017, -7.086], [3.951, 8.023, -7.023], [-4.022, 4.021, -7.031], [-4.015, 1.979, -5.675], [-4.02, 6.049, -5.672], [-4.024, 9.99, -5.68], [0.012, 2.023, -5.651], [0.024, 6.014, -5.664], [2.005, 6.015, -4.253], [-2.005, 2.005, -4.253], [-2.005, 6.015, -4.253], [-2.005, 10.024, -4.253], [-6.015, 6.015, -4.253], [2.005, 8.019, -2.835], [-2.005, 4.01, -2.835], [-2.005, 8.019, -2.835], [-6.015, 4.01, -2.835], [2.005, 4.01, -2.835], [-4.01, 8.019, -1.418], [4.01, 8.019, -1.418], [0.0, 4.01, -1.418], [0.0, 8.019, -1.418], [-4.01, 4.01, -1.418], [-4.01, 10.024, 0.0], [0.0, 2.005, 0.0], [0.0, 6.015, 0.0], [-4.01, 2.005, 0.0], [-4.01, 6.015, 0.0], [-2.005, 6.015, 1.418], [-2.005, 10.024, 1.418], [-6.015, 6.015, 1.418], [2.005, 6.015, 1.418], [-2.005, 2.005, 1.418], [-2.005, 8.019, 2.835], [-6.015, 4.01, 2.835], [2.005, 4.01, 2.835], [2.005, 8.019, 2.835], [-2.005, 4.01, 2.835], [0.0, 4.01, 4.253], [0.0, 8.019, 4.253], [-4.01, 4.01, 4.253], [-4.01, 8.019, 4.253], [0.0, 0.0, 4.253], [0.024, 6.009, 5.674], [-4.029, 2.016, 5.65], [-4.047, 6.004, 5.67], [-4.012, 10.048, 5.664], [0.032, 1.991, 5.678], [-2.019, 6.003, 7.028], [-2.01, 1.944, 7.021], [-2.016, 10.155, 7.083], [2.031, 6.0, 7.115], [-6.012, 5.99, 7.175], [-2.022, 8.086, 8.323], [-1.98, 3.951, 8.381], [1.971, 8.014, 8.509], [-5.945, 8.018, 8.56], [-6.023, 4.033, 8.706], [-0.119, 8.073, 9.8], [-0.015, 3.984, 9.833], [-3.849, 8.063, 9.907], [-3.84, 3.873, 9.962], [3.862, 8.079, 10.088], [-0.596, 6.026, 11.074], [-3.1, 6.053, 11.247], [0.035, 9.888, 11.398], [-4.348, 9.942, 11.428], [-0.053, 2.164, 11.452], [-1.325, 10.149, 13.457], [1.256, 8.901, 13.49], [-6.672, 6.159, 13.482], [-5.398, 8.905, 13.504], [-0.03, 6.149, 13.508], [-1.292, 3.403, 13.548], [-3.959, 4.896, 13.562], [-3.982, 11.439, 13.549], [-2.688, 7.373, 13.583], [-5.991, 4.146, 14.821], [1.978, 6.877, 14.879], [-3.331, 9.456, 14.911], [-0.704, 8.15, 14.895], [0.669, 4.152, 14.896], [-4.716, 6.867, 14.907], [-3.336, 2.851, 14.945], [-0.674, 1.425, 14.937], [-1.981, 5.427, 14.986], [-1.342, 10.169, 16.393], [-3.99, 11.469, 16.392], [-6.691, 6.138, 16.394], [1.304, 8.836, 16.41], [-5.362, 8.868, 16.402], [-4.04, 4.844, 16.423], [0.015, 6.163, 16.423], [-2.678, 7.468, 16.423], [-1.312, 3.442, 16.434], [-3.35, 2.814, 17.905], [-0.666, 1.457, 17.901], [-6.025, 4.144, 17.895], [-0.674, 8.161, 17.909], [2.006, 6.832, 17.908], [-3.343, 9.489, 17.893], [-2.01, 5.476, 17.917], [0.673, 4.144, 17.901], [-4.688, 6.833, 17.901], [-4.023, 4.823, 19.395], [-1.333, 3.474, 19.394], [-6.684, 6.154, 19.396], [-1.344, 10.161, 19.398], [1.335, 8.831, 19.396], [-4.016, 11.486, 19.404], [-2.673, 7.485, 19.396], [-0.007, 6.146, 19.39], [-5.354, 8.836, 19.397], [-3.343, 2.816, 20.883], [-0.67, 1.476, 20.885], [-6.024, 4.146, 20.883], [-0.662, 8.151, 20.892], [1.98, 6.819, 20.895], [-3.346, 9.482, 20.888], [-2.013, 5.479, 20.898], [0.662, 4.151, 20.9], [-4.677, 6.83, 20.892]]}}, {"contact_face": "(110)", "contact_strains_percent": [0.8, -4.9], "area_angstrom2": 96.5, "formula": "Al55As45Ga44Ru56", "electron_barrier_eV": 0.86, "hole_barrier_eV": 0.37, "interface_energy_J_per_m2": 0.97, "rough_electron_barriers_at_the_semiconductors_upper_and_lower_faces_from_the_field_in_its_middle_eV": [1.11, 0.6], "k_mesh": [4, 2, 1], "largest_force_eV_per_angstrom": 0.068, "relaxation_settled": true, "thickest_mixed_layer_angstrom": 0.4, "contact_atoms": 111, "contact_atoms_over_3.6_angstrom_from_the_semiconductors": 76, "structure_from_the_learned_potential": {"lattice_angstrom": [[8.019, 0.0, 0.0], [0.0, 12.029, 0.0], [-2.069, -3.511, 35.87]], "species": ["Al", "Al", "Al", "Al", "Ru", "Ru", "Al", "Al", "Al", "Al", "Ru", "Ru", "Ru", "Ru", "Ru", "Ru", "Al", "Al", "Al", "Al", "Al", "Al", "Al", "Al", "Ru", "Ru", "Ru", "Ru", "Ru", "Ru", "Ru", "Ru", "As", "Ga", "As", "Ga", "As", "As", "As", "As", "Ga", "Ga", "Ga", "Ga", "Ga", "Ga", "As", "As", "As", "As", "As", "As", "Ga", "Ga", "Ga", "Ga", "Ga", "Ga", "As", "As", "As", "As", "As", "As", "Ga", "Ga", "Ga", "Ga", "Ga", "Ga", "As", "As", "As", "As", "As", "As", "Ga", "Ga", "Ga", "Ga", "Ga", "Ga", "As", "As", "As", "As", "As", "As", "Ga", "Ga", "Ga", "Ga", "Ga", "Ga", "As", "As", "As", "As", "As", "As", "Ga", "Ga", "Ga", "Ga", "Ga", "Ga", "As", "As", "As", "As", "As", "As", "Ga", "Ga", "Ga", "Ga", "Ga", "Ga", "As", "As", "Ru", "Ru", "Ru", "Ru", "Ru", "Ru", "Ru", "Ru", "Al", "Al", "Al", "Al", "Al", "Al", "Al", "As", "Ru", "Ru", "Al", "Al", "Ru", "Ru", "Ru", "Ru", "Ru", "Ru", "Al", "Al", "Al", "Al", "Al", "Al", "Ru", "Al", "Ru", "Al", "Ru", "Al", "Ru", "Al", "Ru", "Al", "Ru", "Al", "Ru", "Al", "Ru", "Al", "Ru", "Al", "Ru", "Al", "Ru", "Al", "Ru", "Al", "Ru", "Al", "Ru", "Al", "Ru", "Al", "Ru", "Al", "Ru", "Al", "Ru", "Al", "Ru", "Al", "Ru", "Al", "Ru", "Al", "Ru", "Al", "Ru", "Al", "Ru", "Al"], "cartesian_positions_angstrom": [[2.06, 5.53, -13.031], [6.07, 2.478, -13.031], [2.059, 2.492, -13.018], [6.069, 5.517, -13.017], [4.069, 4.009, -13.021], [8.077, 3.998, -13.022], [2.056, 11.517, -12.926], [6.068, 11.523, -12.926], [6.066, 8.522, -12.925], [2.059, 8.517, -12.926], [4.055, 0.979, -12.945], [8.081, 0.982, -12.932], [8.066, 7.03, -12.944], [4.072, 7.027, -12.93], [4.062, 10.02, -12.871], [8.071, 10.02, -12.871], [4.065, 2.505, -10.992], [4.044, 5.504, -10.94], [8.054, 2.502, -10.94], [0.057, 5.502, -10.99], [4.05, 11.527, -10.865], [8.078, 11.528, -10.863], [8.061, 8.51, -10.866], [4.069, 8.512, -10.862], [2.06, 3.99, -10.876], [6.07, 4.016, -10.873], [6.064, 1.0, -10.647], [2.058, 1.033, -10.578], [2.056, 7.008, -10.646], [6.069, 6.974, -10.576], [2.05, 10.015, -10.431], [6.061, 10.022, -10.431], [2.223, 2.776, -8.796], [5.735, 2.612, -8.824], [6.24, 5.231, -8.795], [1.74, 5.396, -8.824], [2.04, 11.647, -8.596], [6.049, 11.689, -8.599], [2.04, 8.346, -8.597], [6.053, 8.389, -8.595], [4.134, 3.722, -7.19], [0.132, 4.288, -7.191], [4.036, 11.859, -7.087], [0.032, 12.03, -7.119], [4.044, 8.008, -7.12], [8.048, 8.177, -7.084], [4.009, 1.847, -5.632], [4.0, 5.891, -5.802], [4.015, 9.931, -5.617], [8.008, 2.117, -5.804], [8.018, 6.159, -5.633], [8.024, 10.106, -5.618], [6.015, 10.024, -4.253], [6.015, 2.005, -4.253], [6.015, 6.015, -4.253], [2.005, 10.024, -4.253], [2.005, 2.005, -4.253], [2.005, 6.015, -4.253], [6.015, 0.0, -2.835], [6.015, 4.01, -2.835], [6.015, 8.019, -2.835], [2.005, 12.029, -2.835], [2.005, 4.01, -2.835], [2.005, 8.019, -2.835], [0.0, 8.019, -1.418], [0.0, 0.0, -1.418], [0.0, 4.01, -1.418], [4.01, 8.019, -1.418], [4.01, 0.0, -1.418], [4.01, 4.01, -1.418], [0.0, 10.024, 0.0], [0.0, 2.005, 0.0], [0.0, 6.015, 0.0], [4.01, 10.024, 0.0], [4.01, 2.005, 0.0], [4.01, 6.015, 0.0], [2.005, 6.015, 1.418], [2.005, 10.024, 1.418], [2.005, 2.005, 1.418], [6.015, 6.015, 1.418], [6.015, 10.024, 1.418], [6.015, 2.005, 1.418], [2.005, 8.019, 2.835], [2.005, 12.029, 2.835], [2.005, 4.01, 2.835], [6.015, 8.019, 2.835], [6.015, 12.029, 2.835], [6.015, 4.01, 2.835], [4.01, 4.01, 4.253], [4.01, 8.019, 4.253], [4.01, 0.0, 4.253], [8.019, 4.01, 4.253], [8.019, 8.019, 4.253], [8.019, 0.0, 4.253], [4.009, 6.025, 5.619], [4.003, 10.012, 5.616], [4.003, 2.005, 5.766], [8.019, 6.025, 5.619], [8.024, 10.012, 5.616], [8.025, 2.005, 5.766], [6.014, 9.972, 6.997], [6.014, 6.056, 7.017], [2.004, 6.055, 7.018], [2.004, 9.988, 7.024], [6.014, 2.036, 7.251], [2.004, 2.0, 7.283], [6.01, 8.023, 8.446], [2.0, 8.02, 8.451], [6.005, 11.832, 8.526], [6.009, 4.222, 8.576], [1.999, 4.217, 8.577], [1.996, 11.816, 8.593], [4.049, 11.129, 9.956], [7.959, 11.128, 9.956], [4.008, 8.017, 9.964], [8.011, 8.017, 9.965], [8.014, 4.901, 10.008], [4.0, 4.9, 10.008], [8.0, 1.996, 10.356], [4.025, 1.996, 10.356], [3.91, 9.575, 12.005], [0.082, 9.574, 12.008], [4.042, 6.479, 12.013], [7.972, 6.478, 12.012], [3.952, 0.48, 12.186], [0.042, 0.48, 12.187], [8.007, 3.492, 12.201], [4.006, 3.492, 12.201], [6.007, 8.063, 12.208], [1.997, 7.9, 12.213], [6.006, 10.993, 12.251], [1.998, 5.029, 12.278], [6.007, 4.99, 12.297], [6.008, 1.984, 12.353], [1.998, 2.062, 12.369], [1.997, 11.043, 12.367], [1.996, 9.519, 14.292], [6.007, 9.504, 14.297], [3.999, 8.013, 14.296], [8.014, 8.012, 14.296], [6.007, 0.482, 14.346], [6.007, 6.53, 14.324], [1.997, 0.468, 14.362], [1.997, 6.521, 14.339], [6.007, 3.508, 14.378], [1.997, 3.521, 14.387], [4.007, 5.036, 14.388], [8.006, 5.037, 14.388], [4.0, 1.998, 14.409], [8.014, 1.998, 14.409], [4.028, 10.994, 14.433], [7.985, 10.994, 14.433], [4.001, 9.496, 16.481], [6.006, 8.008, 16.476], [8.012, 9.496, 16.481], [1.997, 8.004, 16.496], [3.997, 0.494, 16.51], [6.006, 11.005, 16.496], [8.016, 0.494, 16.51], [1.996, 10.997, 16.497], [4.006, 3.514, 16.516], [6.006, 1.996, 16.5], [8.007, 3.514, 16.516], [1.997, 2.014, 16.52], [4.001, 6.518, 16.49], [6.006, 5.028, 16.495], [8.011, 6.519, 16.49], [1.997, 5.022, 16.51], [1.996, 9.504, 18.632], [4.0, 8.002, 18.641], [6.005, 9.503, 18.627], [8.01, 8.003, 18.643], [1.996, 0.491, 18.63], [4.0, 10.999, 18.622], [6.006, 0.491, 18.626], [8.01, 11.0, 18.622], [1.996, 3.517, 18.644], [4.001, 2.01, 18.633], [6.006, 3.514, 18.638], [8.01, 2.01, 18.633], [1.996, 6.511, 18.65], [4.002, 5.024, 18.646], [6.005, 6.513, 18.645], [8.009, 5.024, 18.645], [8.009, 9.504, 20.773], [1.994, 7.999, 20.788], [4.0, 9.502, 20.774], [6.005, 8.002, 20.791], [8.01, 0.493, 20.733], [1.995, 11.002, 20.754], [4.001, 0.492, 20.733], [6.005, 10.998, 20.751], [8.009, 3.516, 20.776], [1.996, 2.015, 20.757], [4.001, 3.514, 20.774], [6.005, 2.012, 20.755], [8.008, 6.509, 20.815], [1.995, 5.019, 20.797], [4.0, 6.511, 20.815], [6.004, 5.022, 20.788]]}, "structure_relaxed_in_r2scan": {"lattice_angstrom": [[8.019, 0.0, 0.0], [0.0, 12.029, 0.0], [-2.065, -3.509, 35.875]], "species": ["Al", "Al", "Al", "Al", "Ru", "Ru", "Al", "Al", "Al", "Al", "Ru", "Ru", "Ru", "Ru", "Ru", "Ru", "Al", "Al", "Al", "Al", "Al", "Al", "Al", "Al", "Ru", "Ru", "Ru", "Ru", "Ru", "Ru", "Ru", "Ru", "As", "Ga", "As", "Ga", "As", "As", "As", "As", "Ga", "Ga", "Ga", "Ga", "Ga", "Ga", "As", "As", "As", "As", "As", "As", "Ga", "Ga", "Ga", "Ga", "Ga", "Ga", "As", "As", "As", "As", "As", "As", "Ga", "Ga", "Ga", "Ga", "Ga", "Ga", "As", "As", "As", "As", "As", "As", "Ga", "Ga", "Ga", "Ga", "Ga", "Ga", "As", "As", "As", "As", "As", "As", "Ga", "Ga", "Ga", "Ga", "Ga", "Ga", "As", "As", "As", "As", "As", "As", "Ga", "Ga", "Ga", "Ga", "Ga", "Ga", "As", "As", "As", "As", "As", "As", "Ga", "Ga", "Ga", "Ga", "Ga", "Ga", "As", "As", "Ru", "Ru", "Ru", "Ru", "Ru", "Ru", "Ru", "Ru", "Al", "Al", "Al", "Al", "Al", "Al", "Al", "As", "Ru", "Ru", "Al", "Al", "Ru", "Ru", "Ru", "Ru", "Ru", "Ru", "Al", "Al", "Al", "Al", "Al", "Al", "Ru", "Al", "Ru", "Al", "Ru", "Al", "Ru", "Al", "Ru", "Al", "Ru", "Al", "Ru", "Al", "Ru", "Al", "Ru", "Al", "Ru", "Al", "Ru", "Al", "Ru", "Al", "Ru", "Al", "Ru", "Al", "Ru", "Al", "Ru", "Al", "Ru", "Al", "Ru", "Al", "Ru", "Al", "Ru", "Al", "Ru", "Al", "Ru", "Al", "Ru", "Al", "Ru", "Al"], "cartesian_positions_angstrom": [[2.058, 5.532, -13.017], [6.067, 2.475, -13.016], [2.056, 2.482, -13.027], [6.066, 5.526, -13.029], [4.063, 4.009, -13.064], [8.073, 3.998, -13.06], [2.054, 11.514, -12.909], [6.069, 11.522, -12.916], [6.065, 8.526, -12.908], [2.059, 8.52, -12.915], [4.052, 0.973, -12.957], [8.08, 0.979, -12.939], [8.062, 7.035, -12.96], [4.071, 7.031, -12.947], [4.062, 10.024, -12.885], [8.071, 10.017, -12.885], [4.081, 2.509, -11.029], [4.038, 5.498, -10.976], [8.048, 2.514, -10.969], [0.073, 5.5, -11.026], [4.047, 11.522, -10.885], [8.086, 11.515, -10.878], [8.057, 8.516, -10.884], [4.077, 8.524, -10.88], [2.064, 3.959, -10.918], [6.069, 4.05, -10.92], [6.068, 1.003, -10.65], [2.063, 1.046, -10.566], [2.061, 7.01, -10.658], [6.072, 6.965, -10.57], [2.054, 10.014, -10.43], [6.063, 10.026, -10.43], [2.257, 2.816, -8.784], [5.733, 2.648, -8.841], [6.291, 5.195, -8.794], [1.734, 5.371, -8.846], [2.047, 11.647, -8.592], [6.05, 11.71, -8.596], [2.04, 8.327, -8.598], [6.059, 8.392, -8.593], [4.153, 3.721, -7.164], [0.154, 4.288, -7.165], [4.042, 11.865, -7.099], [0.036, 12.04, -7.138], [4.046, 8.001, -7.14], [8.053, 8.176, -7.101], [4.004, 1.846, -5.627], [4.005, 5.889, -5.804], [4.015, 9.929, -5.629], [8.013, 2.123, -5.802], [8.014, 6.166, -5.629], [8.024, 10.111, -5.629], [6.015, 10.024, -4.253], [6.015, 2.005, -4.253], [6.015, 6.015, -4.253], [2.005, 10.024, -4.253], [2.005, 2.005, -4.253], [2.005, 6.015, -4.253], [6.015, 0.0, -2.835], [6.015, 4.01, -2.835], [6.015, 8.019, -2.835], [2.005, 12.029, -2.835], [2.005, 4.01, -2.835], [2.005, 8.019, -2.835], [0.0, 8.019, -1.418], [0.0, 0.0, -1.418], [0.0, 4.01, -1.418], [4.01, 8.019, -1.418], [4.01, 0.0, -1.418], [4.01, 4.01, -1.418], [0.0, 10.024, 0.0], [0.0, 2.005, 0.0], [0.0, 6.015, 0.0], [4.01, 10.024, 0.0], [4.01, 2.005, 0.0], [4.01, 6.015, 0.0], [2.005, 6.015, 1.418], [2.005, 10.024, 1.418], [2.005, 2.005, 1.418], [6.015, 6.015, 1.418], [6.015, 10.024, 1.418], [6.015, 2.005, 1.418], [2.005, 8.019, 2.835], [2.005, 12.029, 2.835], [2.005, 4.01, 2.835], [6.015, 8.019, 2.835], [6.015, 12.029, 2.835], [6.015, 4.01, 2.835], [4.01, 4.01, 4.253], [4.01, 8.019, 4.253], [4.01, 0.0, 4.253], [8.019, 4.01, 4.253], [8.019, 8.019, 4.253], [8.019, 0.0, 4.253], [4.008, 6.028, 5.627], [4.003, 10.012, 5.623], [4.001, 2.006, 5.754], [8.018, 6.028, 5.627], [8.023, 10.012, 5.623], [8.025, 2.006, 5.754], [6.012, 9.968, 7.001], [6.013, 6.059, 7.021], [2.003, 6.053, 7.022], [2.002, 9.978, 7.024], [6.013, 2.038, 7.223], [2.003, 2.003, 7.259], [6.011, 8.023, 8.485], [2.001, 8.02, 8.486], [6.01, 11.862, 8.507], [6.01, 4.2, 8.566], [2.001, 4.192, 8.57], [2.0, 11.836, 8.579], [4.056, 11.183, 9.939], [7.961, 11.184, 9.939], [4.006, 8.012, 9.994], [8.014, 8.013, 9.996], [8.014, 4.852, 9.998], [4.004, 4.852, 10.0], [7.985, 2.0, 10.424], [4.034, 1.998, 10.423], [3.93, 9.594, 12.013], [0.065, 9.595, 12.016], [4.038, 6.461, 12.023], [7.979, 6.46, 12.025], [3.945, 0.47, 12.237], [0.052, 0.47, 12.236], [8.007, 3.505, 12.247], [4.008, 3.503, 12.248], [6.008, 8.057, 12.212], [1.999, 7.902, 12.221], [6.007, 10.999, 12.256], [1.999, 5.03, 12.296], [6.008, 4.996, 12.313], [6.009, 1.975, 12.342], [1.998, 2.075, 12.37], [1.999, 11.027, 12.372], [1.999, 9.51, 14.298], [6.008, 9.505, 14.304], [4.002, 8.013, 14.262], [8.014, 8.013, 14.264], [6.008, 0.481, 14.364], [6.008, 6.533, 14.334], [1.998, 0.47, 14.388], [1.998, 6.522, 14.348], [6.008, 3.508, 14.394], [1.998, 3.524, 14.411], [4.008, 5.045, 14.385], [8.008, 5.044, 14.386], [4.0, 1.996, 14.413], [8.015, 1.997, 14.413], [4.031, 10.99, 14.442], [7.985, 10.991, 14.442], [4.0, 9.488, 16.482], [6.009, 8.011, 16.472], [8.015, 9.491, 16.48], [1.997, 8.002, 16.492], [4.001, 0.488, 16.527], [6.007, 10.992, 16.498], [8.014, 0.489, 16.528], [1.998, 10.991, 16.498], [4.007, 3.52, 16.518], [6.008, 1.998, 16.502], [8.008, 3.522, 16.521], [1.998, 2.015, 16.525], [4.003, 6.525, 16.483], [6.007, 5.036, 16.503], [8.012, 6.522, 16.485], [1.999, 5.031, 16.519], [1.998, 9.502, 18.626], [4.001, 8.0, 18.654], [6.007, 9.497, 18.627], [8.014, 8.0, 18.647], [1.995, 0.489, 18.629], [4.003, 10.985, 18.626], [6.006, 0.493, 18.628], [8.011, 10.985, 18.624], [1.998, 3.523, 18.645], [4.0, 2.018, 18.635], [6.006, 3.516, 18.634], [8.013, 2.021, 18.637], [1.998, 6.511, 18.652], [4.005, 5.035, 18.647], [6.007, 6.519, 18.646], [8.009, 5.033, 18.655], [8.012, 9.499, 20.778], [1.999, 7.999, 20.783], [4.002, 9.501, 20.782], [6.005, 8.001, 20.792], [8.01, 0.494, 20.718], [1.997, 10.989, 20.744], [4.004, 0.49, 20.718], [6.007, 10.985, 20.745], [8.012, 3.518, 20.779], [1.998, 2.025, 20.747], [4.001, 3.521, 20.772], [6.006, 2.025, 20.748], [8.011, 6.514, 20.825], [1.995, 5.027, 20.797], [4.002, 6.508, 20.824], [6.008, 5.027, 20.784]]}}], "notes_on_the_results": {"notes": ["in cell 1 the two interfaces together are rich in the semiconductor's anions, as the search could choose among a face's endings and add atoms; a real contact with fewer to draw on could have another barrier", "the search could add or remove atoms at the chemical potentials given, as if from a reservoir, and the interface energy includes what that gained; had the two crystals been their only source, with pure elements left over, the same cells would give 1.54 J/m², or less if those elements reacted in turn", "the calculated gap is 0.2 to 0.4 eV narrower than the measured one"]}, "run_times": ["structure search with the learned potential PET-MAD, 6 runs (103 to 200 atoms): 360 to 836 s each on 16 vCPUs (AMD EPYC, Intel Xeon).", "r²SCAN relaxation in our DFT code, 2 runs (166 to 200 atoms): 167 to 271 s each on 16 vCPUs (AMD EPYC).", "r²SCAN single point in our DFT code (166 atoms): 762 s on 60 vCPUs (AMD EPYC).", "r²SCAN single point in our DFT code (200 atoms): 129 s on 60 vCPUs (AMD EPYC)."]}